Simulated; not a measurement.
{"formula": "Mn8Si", "space_group": "Fmm2", "property": "magnetic ground state among collinear orders", "method": {"name": "r²SCAN", "program": "dft", "known_error": "On metals of V to Ni other than oxides and halides in our tests, it told rightly whether a magnet has a net moment or is an antiferromagnet in 82 of 96, made strong magnets' net moments 14% too large on average, and gave moments to 13 of 22 that have no magnetic order. Its competing phases and elements may have used one too. Put on one zero, their energies agreed within 0.13 meV per atom in nine of ten, but about one magnetic run in fifty ended in another state."}, "notes": ["The moments are spins alone, and a site's is that within a sphere whose radius is about 0.4 of its atom's shortest bond.", "A label such as Mn3 counts that element's sites, in the structure's order.", "Moments that are too large can reverse the polarisation's sign, as they do in iron.", "In our tests r²SCAN made most magnetic metals' net moments too large, a few by over half. A weak moment can be several times too large, and even a large one may not be real.", "r²SCAN's large moments on Mn made several metals' volumes over 5% too large in our tests."], "caution": "Some of these results are doubtful; see the notes after them.", "values": {"magnetic_order": "ferrimagnetic", "kind_of_order_is_decided_in_this_method": true, "net_moment_μB_per_formula_unit": 5.31, "magnetisation_T": 0.51, "site_moments_μB": {"Mn3": 3.26, "Mn2": 3.11, "Mn1": -3.59, "Mn5": 3.26, "Mn4": -3.62, "Si": -0.06}, "spin_polarisation_at_fermi_level_percent": -1, "list_of_orders": [{"order": "spins opposed in all of the Mn–Mn pairs at 2.65 Å, half at 2.67 Å, 3/10 at 2.73 Å and all at 2.77 Å", "energy_meV_per_magnetic_atom": -36}, {"order": "spins opposed in none of the Mn–Mn pairs at 2.65 Å, none at 2.67 Å, all at 2.73 Å and none at 2.77 Å", "energy_meV_per_magnetic_atom": -36}, {"order": "spins opposed in half of the Mn–Mn pairs at 2.65 Å, 1/4 at 2.67 Å, 9/10 at 2.73 Å and none at 2.77 Å", "energy_meV_per_magnetic_atom": -34}, {"order": "the ground state's order (spins opposed in half of the Mn–Mn pairs at 2.65 Å, 1/4 at 2.67 Å, 3/5 at 2.73 Å and all at 2.77 Å)", "energy_meV_per_magnetic_atom": -29}, {"order": "spins opposed in none of the Mn–Mn pairs at 2.65 Å, all at 2.67 Å, 2/5 at 2.73 Å and none at 2.77 Å", "energy_meV_per_magnetic_atom": 0}]}, "structure": {"cell": {"a": 3.857, "b": 11.646, "c": 10.815}, "sites": [["Mn", "4a", 0, 0, 0], ["Mn", "4a", 0, 0, 0.3303], ["Mn", "8c", 0, 0.163, 0.1619], ["Mn", "8c", 0, 0.1661, 0.5], ["Mn", "8c", 0, 0.1666, 0.8291], ["Si", "4a", 0, 0, 0.6749]], "relaxed_in": "r²SCAN", "starting_structure": "a calculated one from the Alexandria database"}, "ground_state": {"method": "r²SCAN", "program": "dft", "energy_above_hull_meV_per_atom": 52}, "notes_on_the_results": {"notes": ["By their coarse meshes of k-points, the list's energies can be several meV off.", "The polarisation is averaged over about 0.1 eV, and is negative since it favours the minority spin.", "The crystal's relaxation began in space group I4/mmm with 9 atoms in the primitive cell, and didn't keep that symmetry.", "Spins are opposed in all of the Mn1–Mn3 pairs at 2.58 Å and in all of the Mn3–Mn4 pairs at 2.60 Å.", "This is the lowest state found from 38 collinear starts. The list's distances and energies, per Mn, are from rougher runs with fewer k-points, on the structure relaxed from parallel spins. With the two compared states relaxed and with the full k-points, this state lies 49 meV per Mn below the state that parallel spins led to. The order that is lowest in the list ends 7.5 meV per Mn above this one. Some spins of a parallel start turned over by themselves, so there is no relaxed parallel state to compare with. The list leaves out further states, from −23 up.", "By our own fit to the orders' energies, the couplings compete. So a non-collinear order, which this search leaves out, may be lower."]}}